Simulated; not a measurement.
{"fragment": "cyclo[CH2CH2CH2CH2CH2CH]", "formula": "C6H11", "face": "Al₃Ti(110)", "about": "Part of a network of reactions for the thermal atomic layer deposition of Al3Ti on itself. The slab was cut from the crystal at rev-vdW-DF2's lattice (a = 3.833, c = 8.610 Å), and is 8.1 Å thick, with its lowest 57% of atoms held and Al outermost. In rev-vdW-DF2 it had the lowest surface energy of 23 endings of 9 low-index faces that aren't polar, each in its smallest cell, at chemical potentials midway between those of the film's equilibria with its two neighbouring solids. In rev-vdW-DF2's tests of this slab with Cl, CO and an adatom, a finer k-mesh than the energies' moved an energy of adsorption by up to 0.03 eV (1.9%), a wider cell (where the site was the same) by 0.007 eV (0.5%), and more held layers by 0.07 eV (4.5%), where the percentages are of those energies' mean size.", "method": "Plane-wave PAW DFT. rev-vdW-DF2 made the structures and vibrations, from starts that learned potentials proposed, and r²SCAN+rVV10, optB88-vdW and RPBE are single points on those structures. optB88-vdW is close kin to rev-vdW-DF2, so their agreement shows little, and RPBE has no dispersion, so it binds large fragments too weakly. A star marks what is adsorbed. Each fragment is alone in its cell on a clean face, where a film that grows is crowded and rough. Energies are electronic, with no zero-point energy unless they say so. The slab is Al66Ti18, with its lowest 48 atoms held, in a cell of 1.40 nm² by 27.5 Å, with a dipole correction. Its k-mesh is 2×2 shifted for structures and 3×3 shifted for energies, which are extrapolated from a Gaussian smearing of 0.2 eV. Each energy had a search for lower electronic states. rev-vdW-DF2's also tested for a magnet, and the other methods have spin only where it found one. Free molecules and solids were relaxed in rev-vdW-DF2 too, in cells and meshes of their own, and each method has one cutoff for them and the slab. Atoms count as bonded within 1.22 times the sum of their covalent radii plus 0.1 Å, and hollows of different stacking aren't told apart. Wavenumbers are with the slab held still, so by the reduced mass the stretch of a bond to one of its atoms is too low, by up to about half where that atom is much the lighter.", "search": "The learned potential PET-MAD relaxed 112 starts, which were made by docking it at random sites. It then tried 96 changes to the lowest. Another learned potential relaxed 144 more starts. DFT relaxed 5 of the proposed structures.", "known_errors": ["Against 9 binding energies of H, O and small molecules on Ru, Rh and Ir, derived from measurements, the mean absolute error was 0.33 eV (29% of the mean size) in rev-vdW-DF2, 0.49 (43%) in r²SCAN+rVV10, 0.33 (29%) in optB88-vdW and 0.29 (25%) in RPBE. In rev-vdW-DF2, all of them were too strong. RPBE's error is mostly that of NH₃ and two alkanes, which it binds too weakly or not at all. In rev-vdW-DF2, 7 differences between them of over 0.2 eV (0.61 on average) were 25% off, and 100% had the right sign. So rev-vdW-DF2 missed our pass mark (0.2 eV and 25%, with differences under 50% off and 85% right in sign). Trends between faces are barely tested. No measured case had a halogen, a precursor or a large ligand, or was on Mo or a compound.", "A random 75 early fragments were searched again, about three times as hard and from another seed. In rev-vdW-DF2 that found a state over 0.1 eV lower (3% of a mean formation energy) in 6 of them, by at most 0.8 eV. The larger ones among them had had about 50 to 65 starts on PET-MAD, where later ones have 112."], "formation_energy_eV": {"reaction": "6 CH4(g) → cyclo[CH2CH2CH2CH2CH2CH]* + 6.5 H2(g)", "rev-vdW-DF2": 4.1, "r²SCAN+rVV10": 4.75, "optB88-vdW": 4.02, "RPBE": 5.81, "range": "1.79 eV, 38% of their mean size (0.73 eV without RPBE)", "signs": "agree"}, "in_rev-vdW-DF2": {"bonded": "C to 1 Al", "bonds_to_the_slab_Å": {"C1–Al(s)": [2.05]}, "own_bonds_Å": {"C1–C3": 1.53, "C3–C6": 1.53, "C6–C9": 1.53, "C9–C12": 1.53, "C1–C15": 1.53, "C12–C15": 1.53}, "bader_charge_e": -0.73, "bader_charges_e": {"C1": -0.57, "C3": 0.04, "C6": 0.04, "C9": 0.05, "C12": 0.04, "C15": 0.04}, "work_function_eV": {"clean": 4.3, "with_it": 4.26}, "largest_move_of_a_slab_atom_Å": 0.3, "poses_and_their_eV_above_it_on_the_structures_mesh": [["C to 1 Al", 0.0], ["C to 1 Al", 0.03]], "structure_Å": "C1 0.00 0.00 2.33; H2 0.00 -1.11 2.34; C3 1.25 0.50 3.06; H4 2.18 0.14 2.56; H5 1.28 0.07 4.08; C6 1.28 2.03 3.17; H7 1.34 2.46 2.15; H8 2.18 2.37 3.71; C9 0.01 2.55 3.85; H10 0.01 2.22 4.91; H11 0.01 3.66 3.87; C12 -1.26 2.04 3.16; H13 -1.32 2.48 2.15; H14 -2.15 2.38 3.71; C15 -1.25 0.52 3.04; H16 -2.18 0.18 2.53; H17 -1.31 0.07 4.06; Al(s) 0.02 0.33 0.30"}, "run_times": ["a search for a fragment's poses with the learned potential PET-MAD (101 atoms): 456 s on 16 vCPUs (AMD EPYC).", "relaxations with a learned potential, and not DFT (101 atoms): 19 s on one shared H100.", "rev-vdW-DF2 relaxation of a slab, 6 runs (84 to 101 atoms): 22 to 1,447 s each on 16 vCPUs (AMD EPYC, Intel Xeon).", "rev-vdW-DF2 single point on a slab, with a search for lower electronic states, 3 runs (84 to 101 atoms): 15 to 220 s each on 16 vCPUs (AMD EPYC).", "r²SCAN+rVV10 single point on a slab, with a search for lower electronic states, 2 runs (84 to 101 atoms): 85 to 106 s each on 16 vCPUs (AMD EPYC).", "optB88-vdW single point on a slab, with a search for lower electronic states, 2 runs (84 to 101 atoms): 29 to 51 s each on 16 vCPUs (AMD EPYC).", "RPBE single point on a slab, with a search for lower electronic states, 2 runs (84 to 101 atoms): 21 to 52 s each on 16 vCPUs (AMD EPYC).", "rev-vdW-DF2 force constants of an adsorbate by finite differences in the DFT code, 3 runs (101 atoms): 592 to 1,846 s each on 16 vCPUs (AMD EPYC, Intel Xeon)."]}